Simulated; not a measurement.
{"formula": "MnAu8Ga2", "space_group": "P-1", "property": "Mössbauer parameters", "of": {"nucleus": "197Au"}, "method": {"name": "r²SCAN", "program": "dft", "known_error": "Those of linear gold(I) were 11 to 38% too small, and those of square-planar gold(III) up to 1.9 mm/s off, most of all where the measured one is near zero. These runs use the DFT code's usual PAW data, as the ground state did."}, "notes": ["The hyperfine field rests on the calculated magnetic order, leaves out its orbital and dipolar parts, which can be as large, and isn't given as a value. It has hardly been tested at this nucleus, and may be several times off.", "Spin–orbit coupling is left out, which can move the gradients at and beside Au. In our tests it moved some heavy elements' by next to nothing, and Bi's in Bi₂Se₃ by over half.", "The gradients are those of the magnetic state, whose order, uneven filling of the orbitals or slight distortion can give a site a gradient or an asymmetry that the structure's symmetry forbids.", "Where the asymmetry is near 1, the signs and Vzz's axis say little.", "The remaining notes are on the crystal's structure and ground state.", "r²SCAN can give a metal moments that are too large, or that the real one lacks, and can choose the wrong order."], "caution": "The crystal's structure or ground state is in some doubt; see the notes after the results.", "values": {"sites": {"Au1": {"isomer_shift_mm_per_s": null, "quadrupole_splitting_mm_per_s": -1.78, "Vzz_1e21_V_per_m2": -16.0, "asymmetry": 0.55, "Vzz_axis": "towards a neighbouring Au", "contact_hyperfine_field_T": null}, "Au2": {"isomer_shift_mm_per_s": null, "quadrupole_splitting_mm_per_s": 1.23, "Vzz_1e21_V_per_m2": 10.3, "asymmetry": 0.9, "Vzz_axis": "at 65° to its shortest bond (to Ga)", "contact_hyperfine_field_T": null}, "Au3": {"isomer_shift_mm_per_s": null, "quadrupole_splitting_mm_per_s": 0.56, "Vzz_1e21_V_per_m2": 4.8, "asymmetry": 0.76, "Vzz_axis": "at 47° to its shortest bond (to Ga)", "contact_hyperfine_field_T": null}, "Au4": {"isomer_shift_mm_per_s": null, "quadrupole_splitting_mm_per_s": -1.23, "Vzz_1e21_V_per_m2": -11.0, "asymmetry": 0.56, "Vzz_axis": "towards a neighbouring Au", "contact_hyperfine_field_T": null}}}, "structure": {"cell": {"a": 4.853, "b": 6.149, "c": 7.399, "alpha": 109.13, "beta": 106.62, "gamma": 98}, "sites": [["Mn", "1a", 0, 0, 0], ["Au", "2i", 0.1817, 0.962, 0.3792], ["Au", "2i", 0.2124, 0.4402, 0.3359], ["Au", "2i", 0.2895, 0.648, 0.044], ["Au", "2i", 0.3775, 0.8661, 0.7672], ["Ga", "2i", 0.2652, 0.3774, 0.6809]], "relaxed_in": "r²SCAN", "starting_structure": "a calculated one from the Alexandria database"}, "ground_state": {"method": "r²SCAN", "program": "dft", "energy_above_hull_meV_per_atom": 32, "magnetic_order": "ferromagnetic", "kind_of_order_is_decided_in_this_method": false}, "notes_on_the_results": {"notes": ["The parameters are for atoms at rest. Velocities are for the γ ray of 77.3 keV. The splitting has the sign of eQVzz, for the ground level's tabulated quadrupole moment Q of +547 mb (Stone, IAEA, INDC(NDS)-0833, 2021). A site's number counts its element's sites in the structure's order.", "At Au1 the isomer shift comes out as +1.51 mm/s.", "At Au1 the calculation gives a contact hyperfine field of −44.3 T, counted as positive along the crystal's net spin moment.", "At Au2 the isomer shift comes out as +1.25 mm/s.", "At Au2 the calculation gives a contact hyperfine field of −42.5 T, counted as positive along the crystal's net spin moment.", "At Au3 the isomer shift comes out as +1.21 mm/s.", "At Au3 the calculation gives a contact hyperfine field of −11.3 T, counted as positive along the crystal's net spin moment.", "At Au4 the isomer shift comes out as +0.20 mm/s.", "At Au4 the calculation gives a contact hyperfine field of −68.0 T, counted as positive along the crystal's net spin moment.", "By Löwdin's projections in the DFT code, Au1's d orbitals hold 9.69 electrons, and dxy + dx²−y² − (dxz + dyz)/2 − dz² is +0.02, with z along the axis of Vzz; Au2's d orbitals hold 9.68 electrons, and dxy + dx²−y² − (dxz + dyz)/2 − dz² is −0.02, with z along the axis of Vzz; Au4's d orbitals hold 9.75 electrons, and dxy + dx²−y² − (dxz + dyz)/2 − dz² is +0.03, with z along the axis of Vzz. These counts move charge from anions to cations, so they compare only between sites with like neighbours, and to about 0.03 electron. A positive imbalance makes Vzz more positive, but uneven p orbitals, which aren't counted, often outweigh it.", "The isomer shift is against a source in Pt, from the density at the nucleus by a straight line that is fitted to the measured shifts of 12 sites. It misses those by nearly a fifth of their range, so the shift isn't given as a value.", "The remaining notes are on the crystal's structure and ground state.", "The magnetic order is undecided, since the lowest states are too close to rank with confidence."]}, "run_times": {"this_property": ["r²SCAN single point with electric field gradients (11 atoms, 1,134 k-points, spin-polarised): 1.8 min on 16 vCPUs (AMD EPYC).", "r²SCAN single point with electric field gradients on a coarser k-mesh as a check (11 atoms, 539 k-points, spin-polarised): 3.0 min on 16 vCPUs (Intel Xeon).", "r²SCAN single point (11 atoms, 560 k-points, spin-polarised): 4.5 min on 16 vCPUs (Intel Xeon).", "Together these used 2.5 vCPU-hours."]}}